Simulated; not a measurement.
{"formula": "CoInTiTe3", "space_group": "P2_1/m", "property": "refractive index and optical absorption", "method": {"name": "r²SCAN+rVV10 by independent particles, moved to HSE06's gap, without excitons, local fields, phonons or spin–orbit coupling", "program": "dft", "known_error": "We have no test on magnets, and in our tests on 54 other crystals with direct gaps over 1.2 eV, it missed the refractive index measured below the gap by 3% on average."}, "notes": ["In a magnet one shift for all transitions is crude, and those within an ion's own shell, which colour many such crystals, are missing. Its magnetic order, with its orbitals, has less symmetry than the given structure, and so adds to any difference between polarisations. Domains, or warmth, would average that part out. If p, d or f levels of Te form a band edge, spin–orbit coupling mixes them, which can brighten a weak or forbidden transition, though not one that parity forbids.", "HSE06 can open a false gap in a magnetic chalcogenide, pnictide or intermetallic compound of V, Cr, Fe, Co or Ni that is really a metal, or make a real gap far too wide: in one of our tests three times the measured one.", "The onsets share the error of HSE06's gap. In our tests on 44 magnetic insulators of 3d metals, HSE06 missed the measured gap, mostly an edge of absorption, by 0.7 eV on average, and was usually too wide.", "The remaining notes are on the crystal's structure and ground state.", "A non-collinear magnetic order, of which none was calculated, may be lower.", "r²SCAN's large moments can open a gap in a chalcogenide or pnictide of Fe, Co or Ni that is really a metal, as FeSe is, though a real gap may also be over twice as wide.", "r²SCAN+rVV10 can choose the wrong magnetic order, or give one to a crystal that really has none.", "r²SCAN puts the magnetic metals Cr, Fe and Co too low in energy beside many of their compounds, so this crystal's energy above the hull may be too high."], "caution": "The crystal's structure or ground state is in some doubt; see the notes after the results.", "structure": {"cell": {"a": 8.399, "b": 3.873, "c": 10.568, "beta": 114.22}, "sites": [["Co", "2e", 0.0244, 0.25, 0.1028], ["In", "2e", 0.4845, 0.25, 0.7814], ["Ti", "2e", 0.9637, 0.25, 0.6809], ["Te", "2e", 0.2002, 0.25, 0.9466], ["Te", "2e", 0.2804, 0.25, 0.3437], ["Te", "2e", 0.8305, 0.25, 0.3822]], "relaxed_in": "r²SCAN+rVV10", "starting_structure": "a calculated one from the Alexandria database"}, "values": {"refractive_index_at_long_wavelengths": 5.15, "electronic_permittivity": 26.6, "refractive_index_at_589_nm": 3.94, "refractive_index_at_589_nm_by_polarisation": {"at 13° from c": 3.54, "at 13° from b": 4.17, "perpendicular to the bc plane": 4.13}, "birefringence_at_long_wavelengths": 0.908, "birefringence_at_589_nm": 0.626, "abbe_number": null, "onset_of_direct_absorption_at_1_per_μm_eV": 0.42, "onset_above_band_gap_eV": 0.14, "onset_of_direct_absorption_at_10_per_μm_eV": 0.57, "direct_absorption_at_589_nm_per_μm": 45, "efficiency_of_an_ideal_solar_cell_0.5_μm_thick_by_direct_absorption_percent": 4.2}, "ground_state": {"method": "r²SCAN+rVV10", "program": "dft", "energy_above_hull_meV_per_atom": 122, "magnetic_order": "antiferromagnetic"}, "notes_on_the_results": {"notes": ["Every transition is moved up by 0.11 eV, which makes the least direct gap 0.39 eV, as in HSE06. The band gap in HSE06 is 0.28 eV, and without phonons nothing is absorbed between the two.", "The transition across r²SCAN+rVV10's least direct gap is weak: its Kane energy 2|p|²/m is 0.09 eV, as a mean over polarisations. The first transition at that point whose mean Kane energy is 1 eV or more lies 1.76 eV higher.", "The polarisations' onsets lie close together: their spread, from where one reaches 1 per μm to where all do, is 0.07 eV.", "Up to 7 eV, the mean ε₂, smoothed by 0.1 eV, has peaks of 19 at 0.7 eV and 17 at 2.2 eV.", "Light of 589 nm lies above the direct gap, so the index there is the real part of a complex one, which we haven't tested and which can change fast with the wavelength. The mean index doesn't rise from 656 nm to 486, where it is 3.98 and 3.40, so it has no Abbe number.", "Sunlight (AM1.5G) offers 69.0 mA/cm² above the band gap of 0.28 eV, of which a film 500 nm thick on a mirror, with no reflection at its front, absorbs 66.9 by direct transitions. With only the radiative loss of a perfect absorber with that gap, a film's efficiency would be 4.2%.", "The remaining notes are on the crystal's structure and ground state.", "In its magnetic order, a distortion strains the crystal by up to 0.2% and shifts atoms by up to 0.01 Å, which is averaged out in the structure that is given.", "The ground state's band edges weren't searched for again with spin–orbit coupling, so its gap with that may be too wide."]}, "run_times": {"this_property": ["HSE06 single point with band energies, 5 runs (24 atoms, 18 k-points, spin-polarised): from 2.8 min to 7.7 min (both of those: bands at 9 k-points) on 32 vCPUs (Intel Xeon), summing to 22 min.", "PBEsol+U single point, 2 runs (24 atoms, 8 k-points, spin-polarised): 51 to 52 s each on 4 vCPUs (Intel Xeon).", "PBEsol+U search for the lowest filling of the orbitals (24 atoms, 8 k-points, spin-polarised, light settings): 3.8 min on 16 vCPUs (AMD EPYC).", "r²SCAN+rVV10 single point with independent-particle optics (24 atoms, 160 k-points, 333 bands, k·p interpolation between the k-points, spin-polarised): 17 min on 16 vCPUs (Intel Xeon).", "r²SCAN+rVV10 single point with independent-particle optics (24 atoms, 160 k-points, 1 k-point for the optics, 71 empty bands, spin-polarised): 6.9 min on 16 vCPUs (Intel Xeon).", "Together these used 19 vCPU-hours."]}}